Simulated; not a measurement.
{"formula": "Ba2Fe7O18", "space_group": "P-1", "property": "effective masses", "method": {"name": "r²SCAN+U without spin–orbit coupling or phonons, as the bare bands' conductivity masses, averaged over each edge's carriers at 300 K", "program": "The DFT code and BoltzTraP2 26.3.1", "known_error": "We have no test on magnets, whose masses depend strongly on the functional and the U."}, "notes": ["A carrier's mass is the harmonic mean over directions.", "The distance to the next band is the least at one k-point, among the states within 0.1 eV of the edge.", "The moments are held in their order, which a real crystal may have lost at 300 K. Another order, even of nearly the same energy, can halve or double a heavy mass.", "These masses can depend strongly on the U, and with the same U two codes differed by a quarter in one of our tests. Real carriers in such a crystal may hop as small polarons, which are left out.", "The remaining notes are on the crystal's structure and ground state.", "In our tests on oxides, the gap in r²SCAN with a U missed measured ones by 0.5 eV on average, and was about as often too wide as too narrow.", "r²SCAN+U can choose the wrong magnetic order, or give one to a crystal that really has none."], "caution": "Some of these results are doubtful; see the notes after them.", "structure": {"cell": {"a": 6.666, "b": 6.906, "c": 7.205, "alpha": 94.31, "beta": 92.37, "gamma": 115.61}, "sites": [["Ba", "2i", 0.3157, 0.6893, 0.1323], ["Fe", "1a", 0, 0, 0], ["Fe", "2i", 0.1759, 0.8645, 0.6733], ["Fe", "2i", 0.1824, 0.3836, 0.6909], ["Fe", "2i", 0.4022, 0.2789, 0.3815], ["O", "2i", 0.0877, 0.7728, 0.4341], ["O", "2i", 0.0902, 0.2814, 0.9036], ["O", "2i", 0.1, 0.597, 0.7618], ["O", "2i", 0.1271, 0.15, 0.2532], ["O", "2i", 0.251, 0.9893, 0.9231], ["O", "2i", 0.2882, 0.1741, 0.6111], ["O", "2i", 0.3222, 0.512, 0.4806], ["O", "2i", 0.4682, 0.5602, 0.8061], ["O", "2i", 0.4966, 0.9074, 0.6652]], "relaxed_in": "r²SCAN+U (U = 2.5 eV on Fe)", "starting_structure": "a guess, made by putting other elements into another crystal's structure, and relaxing or resizing it with learned potentials"}, "values": {"electron_mass_mₑ": 2.1, "electron_masses_by_direction_mₑ": {"at 9° from [111]": 1.2, "at 12° from [1−11]": 2.2, "at 19° from [10−1]": 9.7}, "electron_density_of_states_mass_mₑ": 2.7, "effective_density_of_conduction_states_at_300_K_per_cm3": 1.1e+20, "distance_to_the_next_conduction_band_of_its_spin_eV": 0.05, "hole_mass_mₑ": 1.4, "hole_masses_by_direction_mₑ": {"at 4° from [101]": 0.73, "at 19° from the normal to the ac plane": 1.4, "at 13° from [1−1−1]": 12}, "hole_density_of_states_mass_mₑ": 2.1, "effective_density_of_valence_states_at_300_K_per_cm3": 7.4e+19, "distance_to_the_next_valence_band_of_its_spin_eV": 0.22}, "ground_state": {"method": "r²SCAN+U", "program": "dft", "energy_above_hull_meV_per_atom": 142, "magnetic_order": "antiferromagnetic"}, "notes_on_the_results": {"notes": ["The gap of these bands, 0.20 eV, is well under HSE06's, 0.87, but HSE06 can overstate the gaps of such compounds, so either may be the nearer.", "The real crystal may be a metal, without these band edges.", "The magnetic cell is twice as large as the crystal's primitive cell. That folds the bands, so the next band can be the same one, brought from another wavevector."]}, "run_times": {"this_property": ["r²SCAN+U single point with band energies, 9 runs (54 atoms, 192 k-points, spin-polarised): from 4.2 min (bands at 51 k-points) to 18 min (bands at 160 k-points) on 16 vCPUs (AMD EPYC), summing to 70 min.", "BoltzTraP2, band interpolation and Boltzmann transport (54 atoms, 12 bands, 565 irreducible k-points): 5 s on 4 vCPUs (AMD EPYC).", "Together these used 19 vCPU-hours."]}}